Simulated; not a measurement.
{"material": "amorphous Hf₇₉Al₂₁ oxynitride with 7% N", "nominal_atomic_percent": {"Al": 7.42, "Hf": 27.91, "N": 4.53, "O": 60.15}, "how_its_cells_were_made": "The learned potential PET-MAD-S 1.6 cooled 6 melts of about 100 atoms (starting temperature 4300 to 4500 K) at 94 to 99 K/ps, with its pressure corrected to DFT's, to 45% of their starting temperature, and then to 300 K in a few ps. VASP, in r²SCAN+rVV10 without spin, then relaxed each glass's atoms and volume at 0 K. Springs kept the hot anions from pairing. So fast a quench leaves more disorder than a real glass has, and the composition may really crystallise or unmix.", "cell": "Number 1 of 6. One cell's values scatter about the glass's.", "atoms_in_the_cell": {"Al": 7, "Hf": 28, "N": 5, "O": 59}, "structure": {"method": "A learned potential's quench, last relaxed in r²SCAN+rVV10 by our DFT code.", "cubic_cell_side_angstrom": 10.549, "positions_angstrom": {"Al": [[7.46, 8.86, 0.87], [2.56, 8.22, 4.95], [7.74, 6.48, 6.76], [8.14, 3.88, 0.45], [8.84, 0.66, 5.49], [7.06, 0.85, 3.01], [3.67, 0.66, 3.4]], "Hf": [[4.77, 0.4, 0.64], [0.68, 7.35, 2.32], [9.42, 0.66, 0.29], [2.56, 5.65, 0.28], [9.35, 3.33, 7.86], [4.95, 3.15, 9.58], [5.33, 9.77, 5.21], [2.22, 2.51, 1.06], [4.48, 2.35, 6.49], [9.59, 6.36, 9.43], [10.35, 6.05, 4.97], [1.78, 0.81, 8.22], [1.83, 4.37, 7.44], [5.43, 3.5, 2.28], [6.0, 6.47, 0.03], [8.01, 5.78, 2.54], [0.46, 10.54, 3.25], [10.08, 8.72, 6.93], [4.41, 9.33, 8.15], [1.23, 8.88, 10.3], [2.35, 4.3, 4.31], [5.04, 6.04, 4.84], [4.54, 5.86, 7.89], [4.07, 8.32, 2.18], [9.95, 3.07, 2.67], [7.49, 3.59, 5.14], [8.05, 8.61, 3.97], [7.29, 0.54, 8.31]], "N": [[6.92, 2.62, 3.37], [6.72, 4.81, 1.23], [8.34, 2.19, 6.42], [1.23, 5.88, 3.53], [5.72, 4.99, 9.22]], "O": [[3.8, 8.58, 6.3], [3.66, 3.63, 8.1], [5.55, 10.47, 9.41], [0.56, 0.25, 9.79], [8.12, 10.2, 2.09], [3.18, 10.09, 1.54], [8.47, 4.9, 6.55], [3.29, 1.6, 10.11], [4.68, 1.16, 4.89], [8.8, 1.75, 9.15], [0.09, 5.15, 8.17], [5.61, 8.82, 0.83], [0.96, 7.55, 5.87], [9.63, 1.52, 3.97], [0.87, 10.21, 6.99], [8.68, 2.34, 1.15], [8.59, 7.32, 8.0], [2.73, 9.55, 9.19], [3.64, 7.12, 3.88], [2.71, 3.01, 5.86], [6.01, 6.51, 6.62], [5.88, 2.16, 0.58], [5.48, 0.13, 2.62], [9.74, 9.71, 4.75], [7.3, 10.52, 4.6], [0.49, 6.71, 0.31], [3.73, 9.48, 3.98], [9.47, 7.19, 3.25], [0.18, 8.13, 8.8], [6.15, 8.08, 4.53], [9.39, 4.73, 1.46], [0.76, 4.49, 5.73], [7.28, 7.69, 2.32], [2.66, 5.88, 8.89], [3.84, 2.04, 2.27], [3.8, 4.0, 0.67], [7.96, 7.21, 0.05], [4.4, 6.46, 1.21], [5.65, 3.92, 5.9], [1.4, 3.33, 2.87], [0.03, 9.34, 1.4], [8.02, 9.96, 10.05], [4.24, 4.51, 3.61], [1.99, 0.86, 3.88], [6.05, 9.96, 7.03], [5.93, 2.14, 8.11], [1.35, 4.04, 0.19], [3.37, 5.57, 6.12], [3.61, 0.69, 7.42], [4.92, 7.53, 8.97], [0.8, 2.62, 7.95], [2.41, 7.72, 1.1], [8.56, 4.47, 9.42], [6.79, 5.45, 4.07], [8.69, 7.43, 5.56], [1.42, 8.72, 3.58], [9.14, 4.49, 3.98], [8.66, 10.16, 7.05], [0.43, 1.42, 1.61]]}}, "density": {"method": "The volume that VASP's r²SCAN+rVV10 gave after the learned potential's quench.", "known_error": "It was 4% from the measured density (root mean square) in 45 oxide glasses and dense films.", "g_per_cm3": 8.77}, "thermal_conductivity": {"method": "Calculated by the harmonic theory of Allen and Feldman, in r²SCAN+rVV10 without spin, by our plane-wave PAW DFT code. That relaxed the cell's atoms again at its volume, to 0.003 eV/Å, and found its force constants by perturbation theory, at 500 eV and Γ. They were interpolated to 4×4×4 wavevectors, with the long-ranged forces of the Born charges. A mode's diffusivity sums its couplings to the others by the heat flux, and we gave that sum's delta function a Gaussian's standard deviation of 1.2 meV, which is four spacings of the lower half of the modes. The modes have Bose–Einstein statistics, and the structure is frozen at every temperature. Anharmonicity, the long free paths of sound waves, any electrons' heat and a film's interfaces are left out.", "known_error": "It usually reads low, and it failed its check on films. For about 55 bulk oxide glasses at room temperature, it gave a median 0.8 of the measured value, and 0.65 to 1.1 for eight in ten. About a quarter of those were measured as diffusivities, which we multiplied by our own heat capacities. For 19 oxide and nitride films the median was 0.8 too, but that range was 0.5 to 1.6, and it predicted the changes between one laboratory's films no better than assuming none. In–Zn and In–Ga–Zn oxides read 0.45 to 0.75, and no oxide of Hf or Zr could be checked. Other temperatures are nearly unchecked, and the cold values can be much lower still, as Si₃N₄'s was at 100 K.", "at_300_k_w_per_m_k": 0.854, "along_x_y_and_z_at_300_k_w_per_m_k": [0.813, 0.868, 0.881], "by_temperature_w_per_m_k": {"100 K": 0.404, "150 K": 0.565, "200 K": 0.691, "250 K": 0.785, "300 K": 0.854, "400 K": 0.942, "500 K": 0.992, "600 K": 1.02}}, "dielectric_response": {"method": "Perturbation theory in r²SCAN+rVV10 by our DFT code, on a shifted 2×2×2 mesh, with the ions' part from the harmonic modes at Γ. One soft mode can dominate that part in a cell.", "known_error": "These weren't themselves checked against measurements. In 356 oxide cells both constants were a median 2% above those of a method in VASP, whose static constant erred by about 25% against measured oxides. That one was 1.6 to 1.8 times too high for five of nine films with much La or Zr, and only 0.4 to 0.6 of the four highest measured constants, those of Nb₂O₅, SrTa₂O₆, LaLuO₃ and a bismuth borate.", "electronic_dielectric_constant": 4.4, "static_dielectric_constant": 18.2, "mean_born_charges_e": {"Al": 3.05, "Hf": 4.91, "N": -2.95, "O": -2.44}}, "run_times": ["r²SCAN+rVV10 relaxation, perturbation theory with a field and Allen–Feldman sums in our DFT code (99 atoms): 703 s on 16 vCPUs (AMD EPYC)."]}